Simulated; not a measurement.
{"formula": "Ba3TeO6", "space_group": "R-3", "property": "band gap under pressure", "method": {"name": "r²SCAN, from cells of slightly less and more volume with the shape and atoms relaxed, at 0 K", "program": "dft", "known_error": "In our tests of r²SCAN on nine mostly stiff crystals without moments, the gap's dE/d ln V was on average 1.0 eV from the measured one and its dE/dP 7 meV per GPa, though a soft crystal's error per GPa can be many times that."}, "notes": ["The slopes leave out spin–orbit coupling, which can change them.", "The remaining notes are on the crystal's structure and ground state.", "The gap in r²SCAN is typically 20 to 30% too narrow, by our tests."], "caution": "The crystal's structure or ground state is in some doubt; see the notes after the results.", "structure": {"cell": {"a": 6.321, "c": 14.812}, "sites": [["Ba", "3a", 0, 0, 0], ["Ba", "6c", 0, 0, 0.2564], ["Te", "3b", 0, 0, 0.5], ["O", "18f", 0.0573, 0.454, 0.2425]], "relaxed_in": "r²SCAN", "starting_structure": "a calculated one, made by putting other elements into a structure from the Materials Project or the Crystallography Open Database and relaxing it with the learned potential PET-OMat"}, "values": {"gap_slope_with_pressure_meV_per_GPa": 82.6, "gap_slope_with_log_volume_eV": -8.0, "least_direct_gap_slope_with_log_volume_eV": -5.55, "hydrostatic_bulk_modulus_GPa": 96.8}, "ground_state": {"method": "r²SCAN", "program": "dft", "energy_above_hull_meV_per_atom": 17, "band_gap_eV": 4.21, "band_gap_with_spin_orbit_eV": 4.21, "magnetic_order": "none"}, "notes_on_the_results": {"notes": ["With 2% less and more volume (steps of 0.02 in ln V), and the shape and atoms relaxed, the pressure changes by +2.03 and −1.84 GPa, which is a bulk modulus of 96.8 GPa. Each 1% of volume changes a by 0.30% and c by 0.40%.", "The r²SCAN gap changes by +162 meV when squeezed and by −158 meV when stretched, so dE/d ln V is −8.00 eV and dE/dP is 82.6 meV per GPa.", "The least direct gap changes by +112 meV when squeezed and by −110 meV when stretched, so its dE/d ln V is −5.55 eV and its dE/dP is 57.3 meV per GPa.", "The remaining notes are on the crystal's structure and ground state.", "The crystal lies 17 meV per atom above another structure of this formula, one built by analogy with a form of Sr₃TeO₆, in space group P-1."]}, "run_times": {"this_property": ["r²SCAN relaxation in a fixed cell, 5 runs (10 atoms, 6×6×6 k-mesh): from 5 s (1 step) to 8 s (4 steps) on 16 vCPUs (AMD EPYC), summing to 34 s.", "r²SCAN single point with band energies, 3 runs (10 atoms, 4×4×4 k-mesh, bands at 43 k-points): 8 s each on 4 vCPUs (Intel Xeon), summing to 24 s.", "Together these used 11 vCPU-minutes."]}}